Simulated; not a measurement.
{"formula": "ZrAl2", "space_group": "P6_3/mmc", "property": "relaxed structure and ground state", "method": {"name": "r²SCAN", "program": "ABINIT 10.8.3", "in_general": "The crystal is relaxed with density functional theory in ABINIT, a plane-wave PAW code, using r²SCAN, a meta-GGA functional, with spin. DFT starts from a learned potential's guess (PET-MAD or PET-OMat) where that lies near the starting structure, and from the starting structure too where the guess goes far. A few collinear magnetic orders are tried wherever a moment survives, and the relaxation keeps the starting symmetry unless such an order lowers it. All this is at 0 K, for perfectly ordered crystals, without zero-point energy, spin–orbit coupling, a Hubbard U or long-range dispersion forces. ABINIT's PAW files are the JTH set, which was made with PBE."}, "structure": {"cell": {"a": 5.28, "c": 8.737}, "sites": [["Zr", "4f", "1/3", "2/3", 0.0645], ["Al", "2a", 0, 0, 0], ["Al", "6h", 0.8291, 0.6582, 0.25]], "relaxed_in": "r²SCAN", "starting_structure": "a calculated one from the Materials Project", "before_relaxation": {"space_group": "P6_3/mmc", "cell": {"a": 5.276, "c": 8.739}, "sites": [["Zr", "4f", "1/3", "2/3", 0.0651], ["Al", "2a", 0, 0, 0], ["Al", "6h", 0.8293, 0.6586, 0.25]]}}, "values": {"volume_Å3_per_atom": 17.58, "density_g_per_cm3": 4.57, "formation_energy_eV_per_atom": -0.612, "band_gap_eV": 0.0, "magnetic_order": "none"}, "notes_on_the_results": {"notes": ["Relaxed ZrAl₂: space group P6_3/mmc, 12 atoms in the primitive cell, 17.58 Å³ per atom, 4.57 g/cm³", "Neighbours: Zr has 12 Al (9 at 3.10 and 3 at 3.12 Å) and 4 Zr (1 at 3.24 and 3 at 3.25 Å). Al1 has 6 Al at 2.69 Å and 6 Zr at 3.10 Å [icosahedron]. Al2 has 6 Al (2 at 2.57, 2 at 2.69 and 2 at 2.71 Å) and 6 Zr (4 at 3.10 and 2 at 3.12 Å) [icosahedron].", "Formation energy: −0.612 eV per atom, from ω-Zr (space group P6/mmm, lower in r²SCAN than its usual form) and fcc Al (space group Fm-3m).", "Magnetism: no moments. No lower state came from starting with parallel spins.", "Band gap (r²SCAN): none, so it is a metal. The density of states at the Fermi level, averaged over about 0.1 eV, is 0.32 per eV per atom."]}, "run_times": {"this_calculation": ["ABINIT, r²SCAN single point, 4 runs (12 atoms): from 82 s (144 k-points, light settings) to 2.8 min (144 k-points, spin-polarised, light settings) on 16 vCPUs (Intel Xeon), summing to 7.4 min.", "The learned potential PET-OMat, finite-difference Hessian to precondition DFT's relaxation, 2 runs (12 atoms): 8 to 12 s each on 4 vCPUs (AMD EPYC).", "ABINIT, r²SCAN relaxation, 2 runs (12 atoms, 3 steps): 3.8 min (144 k-points) and 4.2 min (320 k-points) on 16 vCPUs (Intel Xeon).", "ABINIT, r²SCAN single point with band energies (12 atoms, 320 k-points, bands at 336 k-points): 6.5 min on 16 vCPUs (Intel Xeon).", "Together these used 5.8 vCPU-hours."]}}